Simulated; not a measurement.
{"formula": "CuSbO3F", "space_group": "P-1", "property": "altermagnetism and spin splitting", "method": {"name": "r²SCAN+U (U = 3 eV on Cu)", "program": "dft", "known_error": "Its classing of a given order agreed with a second analysis for all 137 antiferromagnets in our tests, so it is as sure as the calculated order and structure."}, "notes": ["In the calculated order, spins are opposed in all of the Cu–Cu pairs at 2.95 Å and in none at 3.24 Å. The real crystal's pattern can be another.", "The values leave out spin–orbit coupling.", "The remaining notes are on the crystal's structure and ground state.", "In our tests on ten oxides and oxychlorides of divalent Cu, the gap in r²SCAN with a U missed measured ones by 0.4 eV on average, and was from 1.0 too narrow to 0.4 too wide.", "r²SCAN+U can choose the wrong magnetic order, or give one to a crystal that really has none."], "values": {"is_altermagnet": false, "largest_spin_moment_within_a_sphere_μB": 0.71}, "structure": {"cell": {"a": 3.864, "b": 6.594, "c": 6.672, "alpha": 59.8, "beta": 83.83, "gamma": 80.41}, "sites": [["Cu", "2i", 0.2271, 0.3461, 0.2005], ["Sb", "2i", 0.2415, 0.1843, 0.7787], ["O", "2i", 0.1761, 0.4054, 0.8921], ["O", "2i", 0.2481, 0.9111, 0.1332], ["O", "2i", 0.2886, 0.368, 0.4598], ["F", "2i", 0.337, 0.8922, 0.7387]], "relaxed_in": "r²SCAN+U (U = 3 eV on Cu)", "starting_structure": "a calculated one from the Open Quantum Materials Database"}, "ground_state": {"method": "r²SCAN+U", "program": "dft", "energy_above_hull_meV_per_atom": 125, "magnetic_order": "antiferromagnetic"}, "notes_on_the_results": {"notes": ["It isn't an altermagnet, since a translation takes one spin's atoms to the other's, which makes the two spins' bands the same at every k-point. None of the orders that were searched is one."]}}